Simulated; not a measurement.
{"formula": "NiPS3", "space_group": "C2/m", "property": "a calculation that gave no result", "of": "relaxed structure and ground state", "method": {"name": "r²SCAN", "program": "ABINIT 10.8.3", "in_general": "The crystal is relaxed with density functional theory in ABINIT, a plane-wave PAW code, using r²SCAN, a meta-GGA functional, with spin. DFT starts from a learned potential's guess (PET-MAD or PET-OMat) where that lies near the starting structure, and from the starting structure too where the guess goes far. A few collinear magnetic orders are tried wherever a moment survives, and the relaxation keeps the starting symmetry unless such an order lowers it. All this is at 0 K, for perfectly ordered crystals, without zero-point energy, spin–orbit coupling, a Hubbard U or long-range dispersion forces. ABINIT's PAW files are the JTH set, which was made with PBE."}, "notes": ["Its times may leave out other runs that it had begun."], "structure": {"relaxed_in": null, "starting_structure": "a calculated one from the Materials Project", "before_relaxation": {"space_group": "C2/m", "cell": {"a": 5.82, "b": 10.084, "c": 6.896, "beta": 106.22}, "sites": [["Ni", "4g", 0, 0.1669, 0], ["P", "4i", 0.4448, 0, 0.8351], ["S", "4i", 0.2305, 0, 0.2293], ["S", "8j", 0.2492, 0.3271, 0.2292]]}}, "notes_on_the_results": {"notes": ["It was stopped before it finished."]}, "run_times": {"this_calculation": ["ABINIT, r²SCAN single point, 18 runs (light settings): from 92 s (10 atoms, 3×3×3 k-mesh) to 1.9 h (20 atoms, 12 k-points, spin-polarised) on 16 vCPUs, summing to 5.6 h.", "The learned potential PET-OMat, finite-difference Hessian to precondition DFT's relaxation, 4 runs: from 8 s (10 atoms) to 13 s (20 atoms) on 4 vCPUs, summing to 41 s.", "ABINIT, r²SCAN relaxation, 3 runs (spin-polarised): from 60 min (10 atoms, 100 k-points, 3 steps) to 7.0 h (20 atoms, 12 k-points, 5 steps) on 16 vCPUs, summing to 12 h.", "ABINIT, r²SCAN relaxation, unfinished (20 atoms, 60 k-points, spin-polarised): 8.0 h on 16 vCPUs (AMD EPYC).", "Together these used 410 vCPU-hours."]}}